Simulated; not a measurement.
{"formula": "Ag2Au5Al3", "space_group": "C2/c", "property": "Mössbauer parameters", "of": {"nucleus": "197Au"}, "method": {"name": "r²SCAN", "program": "dft", "known_error": "Those of linear gold(I) were 11 to 38% too small, and those of square-planar gold(III) up to 1.9 mm/s off, most of all where the measured one is near zero."}, "notes": ["Spin–orbit coupling is left out, which can move the gradients at and beside Au. In our tests it moved some heavy elements' by next to nothing, and Bi's in Bi₂Se₃ by over half.", "Where the asymmetry is near 1, the signs and Vzz's axis say little.", "The line was fitted to shifts from −1.47 to +2.45 mm/s, so one outside that range may be further off."], "caution": "Some of these results are doubtful; see the notes after them.", "values": {"sites": {"Au1": {"isomer_shift_mm_per_s": null, "quadrupole_splitting_mm_per_s": -0.68, "Vzz_1e21_V_per_m2": -6.3, "asymmetry": 0.31, "Vzz_axis": "at 38° to its shortest bond (to Al)"}, "Au2": {"isomer_shift_mm_per_s": null, "quadrupole_splitting_mm_per_s": -1.19, "Vzz_1e21_V_per_m2": -10.2, "asymmetry": 0.82, "Vzz_axis": "at 36° to its shortest bond (to Al)"}, "Au3": {"isomer_shift_mm_per_s": null, "quadrupole_splitting_mm_per_s": 1.33, "Vzz_1e21_V_per_m2": 11.8, "asymmetry": 0.64, "Vzz_axis": "at 67° to its shortest bond (to Al)"}}}, "structure": {"cell": {"a": 9.714, "b": 12.509, "c": 5.569, "beta": 95.17}, "sites": [["Ag", "8f", 0.1219, 0.2348, 0.1126], ["Au", "4e", 0, 0.0295, 0.25], ["Au", "8f", 0.1177, 0.3396, 0.6061], ["Au", "8f", 0.2282, 0.4501, 0.0302], ["Al", "4e", 0, 0.4586, 0.25], ["Al", "8f", 0.1451, 0.1381, 0.5903]], "relaxed_in": "r²SCAN", "starting_structure": "a calculated one from the Alexandria database"}, "ground_state": {"method": "r²SCAN", "program": "dft", "energy_above_hull_meV_per_atom": 36, "magnetic_order": "none"}, "notes_on_the_results": {"notes": ["The parameters are for atoms at rest. Velocities are for the γ ray of 77.3 keV. The splitting has the sign of eQVzz, for the ground level's tabulated quadrupole moment Q of +547 mb (Stone, IAEA, INDC(NDS)-0833, 2021). A site's number counts its element's sites in the structure's order.", "At Au1 the isomer shift comes out as +1.90 mm/s.", "At Au1, a coarser mesh of k-points changes the quadrupole splitting by 0.04 mm/s.", "At Au2 the isomer shift comes out as +3.14 mm/s.", "At Au3 the isomer shift comes out as +1.94 mm/s.", "By Löwdin's projections in the DFT code, Au1's d orbitals hold 9.65 electrons, and dxy + dx²−y² − (dxz + dyz)/2 − dz² is +0.03, with z along the axis of Vzz; Au2's d orbitals hold 9.65 electrons, and dxy + dx²−y² − (dxz + dyz)/2 − dz² is +0.01, with z along the axis of Vzz; Au3's d orbitals hold 9.66 electrons, and dxy + dx²−y² − (dxz + dyz)/2 − dz² is +0.01, with z along the axis of Vzz. These counts move charge from anions to cations, so they compare only between sites with like neighbours, and to about 0.03 electron. A positive imbalance makes Vzz more positive, but uneven p orbitals, which aren't counted, often outweigh it.", "The isomer shift is against a source in Pt, from the density at the nucleus by a straight line that is fitted to the measured shifts of 12 sites. It misses those by nearly a fifth of their range, so the shift isn't given as a value."]}, "run_times": {"this_property": ["r²SCAN single point with electric field gradients (20 atoms, 588 k-points): 94 s on 16 vCPUs (Intel Xeon).", "r²SCAN single point with electric field gradients on a coarser k-mesh as a check (20 atoms, 288 k-points): 2.7 min on 4 vCPUs (Intel Xeon).", "r²SCAN single point (20 atoms, 288 k-points): 33 s on 16 vCPUs (AMD EPYC).", "Together these used 45 vCPU-minutes."]}}